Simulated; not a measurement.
{"formula": "Ni2GeO4", "space_group": "Fd-3m", "property": "vacancy", "of": {"defect": "Ni vacancy", "charge": 0}, "method": {"name": "r²SCAN+U (U = 2.4 eV on Ni) supercell, relaxed in a fixed cell", "program": "dft"}, "notes": ["It is in an antiferromagnetic supercell of 112 atoms that repeats every 11.7 Å.", "With a U, the energy of elemental Ni has a shift that is fitted to measured formation enthalpies.", "In the compound the chemical potential of Ni is at most its element's, and wherever it is lower, the vacancy costs less by as much.", "Only the neutral defect was calculated, though in a crystal with a gap a charged one may cost less.", "The remaining notes are on the crystal's structure and ground state.", "In our tests on oxides of divalent Mn or Ni, the gap in r²SCAN with a U was mostly too narrow, by up to 1.8 eV.", "r²SCAN+U can choose the wrong magnetic order, or give one to a crystal that really has none."], "caution": "Some of these results are doubtful; see the notes after them.", "structure": {"origin_choice": 2, "cell": {"a": 8.239}, "sites": [["Ni", "16c", 0, 0, 0], ["Ge", "8b", 0.375, 0.375, 0.375], ["O", "32e", 0.2503, 0.2503, 0.2503]], "relaxed_in": "r²SCAN+U (U = 2.4 eV on Ni)", "starting_structure": "a calculated one from the Materials Project"}, "values": {"formation_energy_with_its_atom_put_in_its_element_eV": 5.0, "element_as": "Ni's fitted energy", "change_of_net_moment_muB": null}, "ground_state": {"method": "r²SCAN+U", "program": "dft", "energy_above_hull_meV_per_atom": 0, "magnetic_order": "antiferromagnetic"}, "notes_on_the_results": {"notes": ["Relaxing moves the nearest atoms: 6 O by 0.09 Å outwards on average.", "It has a net moment of 2.43 μB. This cell's electrons don't divide between the spins in whole numbers, as a lone defect's would, so its moment is unsure. The crystal's gap in r²SCAN+U is 2.82 eV, and the vacancy leaves 2.0 empty states about 0.1 eV above the valence band.", "If Ni's charge in the crystal is +2, as was assumed, its vacancy leaves two holes. A U can hold them on single atoms, so relaxations were started with them on chosen atoms, and with none chosen. In the lowest, no single atom with a U takes up much of them. Every start ended in that state. No start put a lone hole on a single anion. Other placements may be lower.", "A learned potential (PET-OMat) gave DFT its first guess, and found no other low minimum by pushing the atoms around this vacancy. Two further starting structures for DFT had a new bond between two of the vacancy's anions. Those gave no clearly lower form. Also relaxed: the same site from a starting structure with bonded anions, 1.56 eV higher (its largest move is O's 0.73 Å and its shortest new contact is O–O at 1.50 Å).", "The remaining notes are on the crystal's structure and ground state.", "Learned potentials relaxed some other structures of this formula and put them higher, and DFT didn't calculate them, so one may still be lower."]}, "run_times": {"this_property": ["The learned potential PET-OMat, relaxations of a supercell with a vacancy (111 atoms, 1 defect position): 79 s on 16 vCPUs (Intel Xeon).", "r²SCAN+U relaxation in a fixed cell, 9 runs (111 atoms, 2×2×2 k-mesh, spin-polarised): from 1.7 min (5 steps) to 7.5 min (11 steps) on 16 vCPUs (AMD EPYC), summing to 42 min.", "r²SCAN+U relaxation in a fixed cell (112 atoms, 2×2×2 k-mesh, spin-polarised, 4 steps): 6 s on one H100 GPU.", "r²SCAN+U single point, 2 runs (28 atoms, spin-polarised): 20 s (32 k-points) and 21 s (64 k-points) on 4 vCPUs.", "r²SCAN+U single point (111 atoms, 16 k-points, spin-polarised): 3.4 min on 16 vCPUs (AMD EPYC).", "Together these used 13 vCPU-hours and 6 s of an H100.", "Its runs, timed or not, include those on the perfect crystal, but not any shared ones behind its element's energy."]}}